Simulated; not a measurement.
{"formula": "HgPSeS2", "space_group": "P-1", "property": "band gap", "method": {"name": "HSE06, without phonons or spin–orbit coupling, but for the values that name the coupling", "program": "dft", "known_error": "In our tests on 150 semiconductors to which it gave 1 to 4 eV, HSE06 missed the measured gap by 0.3 eV on average, and was up to about 1 eV too narrow in ionic ones."}, "notes": ["HSE06's band edges were sought on its k-mesh, at points where the ground state's bands lie at or near their edges, and where its own levels pointed to a narrower gap. So a place that symmetry doesn't fix is usually taken from those bands, and is only rough.", "The change that spin–orbit coupling makes to the gap is from HSE06 made self-consistent with it.", "Coordinates of k are in the reciprocal axes of the conventional cell."], "values": {"band_gap_eV": 2.32, "gap_type": "indirect", "valence_top_at": "zone-boundary point k = (0, 0, 0.5)", "conduction_bottom_at": "Γ", "least_direct_gap_eV": 2.68, "least_direct_gap_at": "near k = (0, 0.07, 0.03)", "band_gap_with_spin_orbit_eV": 2.32, "least_direct_gap_with_spin_orbit_eV": 2.68}, "structure": {"cell": {"a": 6.272, "b": 6.627, "c": 7.12, "alpha": 68.79, "beta": 76.04, "gamma": 62.35}, "sites": [["Hg", "2i", 0.1397, 0.2194, -0.0121], ["P", "2i", 0.4989, 0.5509, 0.8287], ["Se", "2i", 0.1721, 0.8902, 0.7452], ["S", "2i", 0.2067, 0.4015, 0.3068], ["S", "2i", 0.4852, 0.2778, 0.7671]], "relaxed_in": "r²SCAN+rVV10", "starting_structure": "a calculated one, made by putting other elements into a structure from the Materials Project or the Crystallography Open Database and relaxing it with the learned potential PET-OMat"}, "ground_state": {"method": "r²SCAN+rVV10", "program": "dft", "energy_above_hull_meV_per_atom": 0, "band_gap_eV": 1.76, "band_gap_with_spin_orbit_eV": 1.76, "magnetic_order": "none"}, "run_times": {"this_property": ["HSE06 single point with band energies, 2 runs (10 atoms): 5 s (18 k-points, bands at 1 k-point) and 21 s (48 k-points, bands at 8 k-points) on 16 vCPUs.", "HSE06+SOC single point with band energies (10 atoms, 18 k-points, bands at 1 k-point): 25 s on 16 vCPUs (AMD EPYC).", "Together these used 14 vCPU-minutes."]}}